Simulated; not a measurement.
{"formula": "MgTi2O2(PO4)2", "space_group": "P2_1/c", "property": "point defect", "of": {"defect": "Ti vacancy"}, "method": {"name": "HSE06 supercell at one k-point, with the atoms held where r²SCAN left them after a search in PBEsol, and corrected for its size", "program": "VASP 6.6.1, with our DFT code for the band gap and the permittivities, and pydefect 0.10.1 for the correction", "known_error": "This sort of defect wasn't checked systematically, but donors' levels deeper than 0.1 eV were 0.3 eV from measured ones on average, and anion vacancies' 0.5 eV."}, "notes": ["Charges from +4 to −4 were calculated, in a supercell of 90 atoms whose images lie 10.4 Å apart. There, at one mean-value k-point, away from Γ, VASP relaxed 90 defect structures with PBEsol, and then, with r²SCAN, the best at each charge that the defect held. A relaxation stops, often at its first step in the second functional, once it is predicted to gain under 4 meV more in the first or 8 meV in the second, and that gain is counted. One that runs out of steps may have up to 50 meV left. The size correction (after Kumagai and Oba) uses a static permittivity of 8.9 to 14.2 by axis.", "Only the nearest neighbours are listed, so longer bonds may be left out.", "In such a compound of Ti, HSE06's gap may be too wide as well as too narrow, and the levels' depths err with it.", "The remaining notes are on the crystal's structure and ground state.", "In a wide-gap oxide of Ti, V, Nb, Ta, Mo or W, the gap in r²SCAN is typically 0 to 15% below the measured edge of absorption, by our tests."], "caution": "Some of these results are doubtful; see the notes after them.", "values": {"host_band_gap_eV": 5.07, "stable_charges": null, "transition_levels": [{"charges": "+3/+1", "above_valence_band_eV": null, "below_conduction_band_eV": null}, {"charges": "+1/-1", "above_valence_band_eV": null, "below_conduction_band_eV": null}, {"charges": "-1/-2", "above_valence_band_eV": 2.55, "below_conduction_band_eV": 2.52}, {"charges": "-2/-4", "above_valence_band_eV": 3.07, "below_conduction_band_eV": 1.99}]}, "structure": {"cell": {"a": 7.36, "b": 7.404, "c": 7.323, "beta": 119.47}, "sites": [["Mg", "2a", 0, 0, 0], ["Ti", "4e", 0.2665, 0.2225, 0.793], ["P", "4e", 0.2444, 0.6216, 0.9947], ["O", "4e", 0.0593, 0.7481, 0.4134], ["O", "4e", 0.2139, 0.0034, 0.3136], ["O", "4e", 0.2313, 0.1607, 1.0015], ["O", "4e", 0.2592, 0.5083, 0.1768], ["O", "4e", 0.443, 0.7336, 0.0716]], "relaxed_in": "r²SCAN", "starting_structure": "a calculated one from the Materials Project"}, "ground_state": {"method": "r²SCAN", "program": "our DFT code", "energy_above_hull_meV_per_atom": 0, "magnetic_order": "none"}, "notes_on_the_results": {"notes": ["VASP then ran HSE06 on nine of the defect's structures and on the perfect cell, with the atoms held. Those are the states that were stable in r²SCAN or might become so, and the hybrid hasn't tested any other charge. The valence-band top is the perfect cell's highest level, moved by r²SCAN's step from its k-point to the true top, and the gap of 5.1 eV is HSE06's by our DFT code.", "The study in r²SCAN has these doubts. The closed shell at a charge of +2 came out unstable beside a stable open one, from whose structure it wasn't started. So a lower form or spin of it may have been missed, and its energy and levels aren't settled. The closed shell at a charge of 0 came out unstable beside a stable open one, from whose structure it wasn't started. So a lower form or spin of it may have been missed, and its energy and levels aren't settled. That charge may be the lowest in mid-gap, so the energy there isn't settled. With the Fermi level at the conduction-band bottom, Mg on Ti's site and a distant vacancy of Mg together cost 3.5 eV less, so there this vacancy may turn into such a pair. The hybrid ran only on its structures, so a level beside a charge of +2 and 0 isn't settled here either.", "As the Fermi level rises through the gap, the defect's charge seems to go from +3 to +1, then −1, then −2, then −4. (+3/+1) isn't settled, and came out 1.17 eV above the valence-band top and 3.90 eV below the conduction-band bottom. It takes more than one electron at once (negative U), and there the charge +2 lies 0.82 eV higher. (+1/−1) isn't settled, and came out 2.02 eV above the valence-band top and 3.05 eV below the conduction-band bottom. It takes more than one electron at once (negative U), and there the charge 0 lies 0.42 eV higher. (−1/−2) lies 2.55 eV above the valence-band top and 2.52 eV below the conduction-band bottom. (−2/−4) lies 3.07 eV above the valence-band top and 1.99 eV below the conduction-band bottom. It takes more than one electron at once (negative U), and there the charge −3 lies 0.46 eV higher.", "Counting from the valence-band top, the study from r²SCAN's energies, in the same gap, has (+3/+1) at 1.00 eV; (+1/−1) at 2.11 eV; (−1/−2) at 2.52 eV; (−2/−4) at 2.93 eV. Not all of that study's levels are settled.", "At a charge of −4, its 4 nearest O (at first 1.73 to 2.09 Å away) move by up to 0.3 Å outwards. At a charge of −2, one Mg atom nearby moves 1.9 Å towards the site, and then has 5 O at 1.90 to 2.19 Å, and two O have formed a bond of 1.49 Å. At a charge of −1, with one unpaired electron and 73% of the atoms' spin on one O, one O atom nearby moves 1.7 Å, and then has 1 O at 1.36 Å. At a charge of +1, with one unpaired electron and 62% of the atoms' spin on one O, one O atom nearby moves 3.3 Å, into the empty site, and then has 2 O at 1.35 to 1.55 Å. At a charge of +3, with one unpaired electron and 98% of the atoms' spin on two O, one O atom nearby moves 2.4 Å, into the empty site, and then has 2 O at 1.40 to 1.58 Å, and 4 atoms have between them formed 3 O–O bonds of 1.25 to 1.58 Å.", "At a charge of −3, HSE06 leaves a force of 1.9 eV/Å, net of any in the perfect cell, on an atom of a localised state that misses being stable by 0.46 eV, so that state might gain up to some tenths of an eV by relaxing.", "At a charge of 0 at least one starting structure didn't settle, or rearranged the whole cell, and is left out. At a charge of −2 or above, the vacancy's holes can bond the anions around it in many ways. So further starting structures brought those anions together, or moved one towards the empty site. The most promising new structures, if any, were also relaxed in r²SCAN, and count where it finds them clearly lower. A still lower one isn't ruled out."]}, "run_times": {"this_property": ["Our DFT code, r²SCAN single point (30 atoms, 36 k-points): 15 s on 4 vCPUs (AMD EPYC).", "Our DFT code, HSE06 single point with band energies (30 atoms, 20 k-points, bands at 3 k-points): 1.8 min on 16 vCPUs (AMD EPYC).", "Our DFT code, r²SCAN single point with band energies (30 atoms, 64 k-points, bands at 4 k-points): 7 s on 16 vCPUs (AMD EPYC).", "Our DFT code, r²SCAN DFPT Γ-point phonons, permittivity and Born charges with their ground state (30 atoms, 36 k-points, further k-points of its own for the field's response): 82 s on 16 vCPUs (AMD EPYC).", "pydefect, finite-size charge corrections, 96 runs: 2 to 4 s each on 4 vCPUs, summing to 3.8 min.", "Its runs, timed or not, include those on the perfect crystal, and the semilocal search for the defect's structures."]}}